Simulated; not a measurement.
{"formula": "Cu2TiS3", "space_group": "C2/m", "property": "elastic stiffness", "method": {"name": "r²SCAN, from the stresses under strains of about 1% with the atoms relaxed, at 0 K", "program": "dft", "known_error": "In our tests of r²SCAN on semiconductors and insulators without moments, the bulk modulus was typically 6% from the measured one (167 crystals), and the shear modulus 4%, mostly too high (57). The strained cells have tetrahedra with Blöchl's correction."}, "notes": ["The constants are the independent ones, in Voigt's notation, with x along a and y in the plane of a and b.", "The first three moduli are a polycrystal's, as Hill's means of Reuss's and Voigt's bounds, and they give the sound speeds and the Debye temperature. The hydrostatic bulk modulus is a single crystal's, in the limit of zero pressure. The minimum conductivity is Cahill's estimate of what vibrations alone would carry in the same solid fully disordered, at high temperature, and isn't the crystal's.", "An elastically stable crystal can still have unstable vibrations.", "The remaining notes are on the crystal's structure and ground state.", "r²SCAN puts Cu's and Ag's filled d levels too high, so such a compound's gap is typically 0.6 to 1.1 eV too narrow, and can close."], "values": {"bulk_modulus_GPa": 65.5, "shear_modulus_GPa": 30.3, "young_modulus_GPa": 78.8, "poisson_ratio": 0.3, "elastically_stable": true, "elastic_constants_GPa": {"C11": 142, "C12": 48.0, "C13": 42.6, "C22": 133, "C23": 48.3, "C33": 92.3, "C44": 21.9, "C55": 37.7, "C66": 24.2, "C15": 22.2, "C25": 14.4, "C35": 19.4, "C46": 0.6}, "density_g_per_cm3": 4.38, "hydrostatic_bulk_modulus_GPa": 59.4, "bulk_modulus_bounds_GPa": [59.4, 71.7], "shear_modulus_bounds_GPa": [28.6, 32.0], "universal_anisotropy_index": 0.79, "bulk_over_shear_modulus": 2.16, "young_moduli_along_x_y_z_GPa": [112, 102, 66.3], "linear_compressibilities_along_x_y_z_per_TPa": [4.54, 3.69, 8.6], "longitudinal_sound_speed_km_per_s": 4.92, "transverse_sound_speed_km_per_s": 2.63, "mean_sound_speed_km_per_s": 2.94, "debye_temperature_K": 339, "minimum_lattice_thermal_conductivity_W_per_m_K": 0.85}, "structure": {"cell": {"a": 17.871, "b": 3.605, "c": 6.39, "beta": 93.38}, "sites": [["Cu", "4i", 0.0383, 0, 0.1761], ["Cu", "4i", 0.2952, 0, 0.5455], ["Ti", "4i", 0.3513, 0, 0.946], ["S", "4i", 0.0917, 0, 0.8541], ["S", "4i", 0.2424, 0, 0.2132], ["S", "4i", 0.4179, 0, 0.6464]], "relaxed_in": "r²SCAN", "starting_structure": "a calculated one from the Alexandria database"}, "ground_state": {"method": "r²SCAN", "program": "dft", "energy_above_hull_meV_per_atom": 20, "magnetic_order": "none"}, "run_times": {"this_property": ["r²SCAN relaxation in a fixed cell for the elastic constants, 9 runs (12 atoms, 2,304 k-points): from 48 s (2 steps) to 2.4 min (6 steps) on 16 vCPUs (AMD EPYC), summing to 12 min.", "r²SCAN single point for the elastic constants (12 atoms, 2,304 k-points): 50 s on 16 vCPUs (AMD EPYC).", "Together these used 3.5 vCPU-hours."]}}